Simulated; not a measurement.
{"formula": "FeCo7", "space_group": "P4/mmm", "property": "Bader charges", "method": {"name": "r²SCAN, with Bader's analysis of the density", "program": "our DFT code", "known_error": "In our tests on over 100 crystals, our DFT code's and VASP's mean charges of an element differed by 0.01 e in the median, and by about 0.3 e at most, in perchlorates, where our DFT code's match a calculation with all the electrons."}, "notes": ["Sites are numbered by element in the order of the structure's list, and are given only where an element's atoms differ by 0.05 e or more.", "A Bader charge is not an oxidation state: in a salt it's usually smaller, and in an alloy it also counts how the atoms share the space.", "Our own script averages the atoms' charges, and gives any maximum of the density on a bond between two like atoms of a non-metal or metalloid to those atoms.", "Electrons between the atoms, as in an electride, count as an atom's unless the density has a maximum there.", "The remaining notes are on the crystal's structure and ground state.", "r²SCAN puts the magnetic metals Cr, Fe and Co too low in energy beside many of their compounds, so one that has been made can seem unstable, most of all where that element is among its competing phases.", "r²SCAN can give a metal moments that are too large, or that the real one lacks, and can choose the wrong order."], "structure": {"cell": {"a": 4.978, "c": 3.536}, "sites": [["Fe", "1a", 0, 0, 0], ["Co", "1c", 0.5, 0.5, 0], ["Co", "2f", 0, 0.5, 0], ["Co", "4k", 0.2529, 0.2529, 0.5]], "relaxed_in": "r²SCAN", "starting_structure": "a calculated one from the Alexandria database"}, "values": {"mean_charges_e": {"Fe": 0.28, "Co": -0.04}, "charges_of_unlike_sites_e": {"Co1": 0.0, "Co2": -0.05, "Co3": -0.05}, "mean_basin_volumes_Å3": {"Fe": 10.6, "Co": 11.0}}, "ground_state": {"method": "r²SCAN", "program": "our DFT code", "energy_above_hull_meV_per_atom": 45, "magnetic_order": "ferromagnetic"}, "run_times": {"this_property": ["Our DFT code, r²SCAN single point with Bader charges (8 atoms, 980 k-points, spin-polarised): 83 s on 4 vCPUs (AMD EPYC)."]}}